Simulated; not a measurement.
{"property": "adsorption energy", "adsorbate": "CF2", "adsorbate_name": "difluorocarbene", "adsorbate_formula": "CF2", "surface": "bare β-Ga₂O₃(010)", "series": ["Adsorption of CF2 on bare oxides, changing the oxide", "Adsorption of CF2 on β-Ga₂O₃(010), changing how the surface is ended"], "definition": "The energy of the slab with one adsorbate, less those of the relaxed clean slab and the free adsorbate, so that a negative one means binding. It has no zero-point, thermal or spin–orbit term.", "method": "Plane-wave PAW DFT in our DFT code, with a dipole correction and Gaussian smearing of 0.01 eV, extrapolated to none. r²SCAN+rVV10 relaxed the slabs at a cutoff of 570 eV with the Γ point. rev-vdW-DF2, RPBE-D3, HSE06-D3 and ωB97M-V are self-consistent single points on those structures, at 510 eV (570 for ωB97M-V). D3 is the dftd3 library's, with zero damping for RPBE and Becke–Johnson damping for HSE06. VASP 6.6.1 repeated the main single points at 600 eV, from two starts of the spins and with a free moment. The free adsorbate is in a box, at Γ. Our DFT code's cutoffs are the middle of a smooth edge, and its single points have its search for lower electronic states. The slab's runs have no spin, and that with the adsorbate was tested for a magnetic state.", "slab": "The slab was cut from the bulk crystal, with 6 planes, of which the lowest 2 are held. Its back is bare and relaxed. Its cell has 48 Ga and 72 O, and one adsorbate on one side, which is 0.73 per nm².", "search": "The learned potential PET-MAD with D3 proposed poses from 80 starts and 24 further moves, and a second search proposed other sites for a product. DFT took a few steps in 14 trials, and went on to relax 5. The search was for the whole molecule, and didn't look for its reactions, whose products may lie much lower. Starts were put in contact, so a barrier may lie between the gas and a structure here.", "known_errors": "Against 25 measured energies of small molecules on bare MgO, TiO₂ and ZnO, r²SCAN+rVV10 passed our check. It missed them by 0.12 eV on average (20% of their mean), always binding too strongly, and changes between like cases by 0.08 eV (23%). The other methods' errors in the energies were 9% in rev-vdW-DF2, 17% in RPBE-D3, 24% in HSE06-D3 and 19% in ωB97M-V. None of those adsorbates had F, so this case counts as unchecked. In 76 adsorptions of molecules on silicon and, less often, its oxide and nitride, mostly weak ones, the mean differences from our values corrected to CCSD(T) were 8% (0.05 eV) for r²SCAN+rVV10, 10% for rev-vdW-DF2, 12% for ωB97M-V, 15% for RPBE-D3 and 17% for HSE06-D3. In 70 random cases, two searches that were at least as thorough as this one differed by over 0.05 eV in five (by up to 1.2 eV, or about 50%), and in a sixth only one of them found a minimum with the molecule whole. So a lower structure is missed in a few per cent or more. In 25 cases, 1.3 to 2 times the area moved the energy by 0.02 eV on average (1%), and 0.19 at most. In 27 cases on nine crystalline faces, a slab half as thick again moved it by 0.01 eV on average (1%) and 0.08 at most, but on rutile TiO₂(110) the thickness moved it by up to 0.3 eV (12%).", "notes": ["The energies here count from a higher, metastable form."], "adsorption_energy_eV": {"r²SCAN+rVV10": -2.67, "rev-vdW-DF2": -2.58, "RPBE-D3": -2.38, "HSE06-D3": -2.67, "ωB97M-V": -2.47, "r²SCAN+rVV10 in VASP": -2.72}, "agreement": "The 5 functionals agree on the sign. They span 0.29 eV, or 11% of r²SCAN+rVV10's value.", "lower_product_from_another_start": {"about": "So in r²SCAN+rVV10 the whole adsorbate is at best metastable. The barrier to this wasn't calculated and may be high, and other products may lie lower.", "binding": "It is split into CF (bonded to the surface's Ga and O) and F (bonded to the surface's Ga). Within the adsorbate 1 C–F bond opened. Within the slab 1 Ga–O bond opened.", "energy_from_the_same_zero_eV": {"r²SCAN+rVV10": -4.51, "rev-vdW-DF2": -4.1, "RPBE-D3": -3.85, "HSE06-D3": -4.39, "ωB97M-V": -4.34}}, "in_r²SCAN+rVV10": {"geometry": {"about": "A bond here is a distance within 0.4 Å of the sum of two covalent radii, or 0.3 Å with H.", "binding": "Its C is bonded to 1 Ga and 1 O of the surface. Within the slab 1 Ga–O bond opened and 1 Ga–O bond formed.", "bonds_to_the_surface": {"adsorbate C (which had bonds to 2 F) to surface O (which had bonds to 3 Ga)": {"ang": [1.37], "bond_index_ICOBI": [1.04]}, "adsorbate C (which had bonds to 2 F) to surface Ga (which had bonds to 4 O)": {"ang": [2.03], "bond_index_ICOBI": [0.74]}}, "height_of_its_lowest_C_over_the_outermost_O_ang": 1.05, "its_most_changed_bonds_free_and_adsorbed_ang": {"C–F": [[1.305, 1.378], [1.305, 1.361]]}, "angles_free_and_adsorbed_deg": {"at its bonded C": [[104.5], [104.7]]}, "largest_move_in_the_slab_but_for_H_ang": {"O": 0.98}, "shortest_distance_to_its_periodic_images_ang": 9.44}, "parts_of_the_energy_eV": {"straining_the_slab": 2.72, "straining_the_adsorbate": 0.17, "joining_the_two_in_those_shapes": -5.56}, "rVV10's_term_within_the_whole_eV": -0.15, "bader_charges_e": {"net_on_the_adsorbate's_atoms": 0.14, "at_its_closest_bonds_before_and_after": {"surface O (which had bonds to 3 Ga)": [-1.25, -1.24], "adsorbate C (which had bonds to 2 F)": [1.37, 1.49], "surface Ga (which had bonds to 4 O)": [1.92, 1.7]}}, "dipole_of_the_free_adsorbate_debye": 0.68, "shift_of_the_vacuum_level_on_adsorption_eV": 0.4, "vibrations": {"about": "Harmonic and unscaled. The slab is fixed but for atoms bonded to the adsorbate (unless 6.5 or more times as heavy as their partner), so some modes are partly the slab's. The zero-point change is with all of it fixed. The adsorbed list has only modes with over 12% of their kinetic energy on the adsorbate. Modes against the surface are rough, and those under 100 cm⁻¹ aren't listed.", "free_per_cm": [1214, 1086, 669], "adsorbed_per_cm": [1078, 1057, 1001, 755, 631, 541, 315, 268, 235, 208, 163, 148, 120], "change_of_zero_point_energy_on_adsorption_eV": 0.12}, "other_relaxed_structures": [{"binding": "Its C is bonded to 1 Ga and 1 O of the surface. Within the slab 1 Ga–O bond opened.", "closest_bonds": ["adsorbate C (which had bonds to 2 F) to surface O (which had bonds to 2 Ga), 1.35 Å", "adsorbate C (which had bonds to 2 F) to surface Ga (which had bonds to 4 O), 2.00 Å"], "energy_from_the_same_zero_eV": -2.62}, {"binding": "Its C is bonded to 2 O of the surface. Within the slab 4 Ga–O bonds opened and 2 Ga–O bonds formed.", "closest_bonds": ["adsorbate C (which had bonds to 2 F) to surface O (which had bonds to 3 Ga), 1.32 Å", "adsorbate C (which had bonds to 2 F) to surface O (which had bonds to 2 Ga), 1.41 Å"], "energy_from_the_same_zero_eV": -2.37}], "structure": {"about": "In Å, from the slab's nearest atom, with z along the outward normal.", "cell_ang": [[11.595, 0.0, 0.0], [-2.913, 11.854, 0.0], [0.0, 0.0, 25.0]], "adsorbate": ["C -0.01 1.16 0.73", "F 1.14 1.23 1.49", "F -1.02 1.12 1.63"], "nearest_atoms_of_the_slab": ["O 0.00 0.00 0.00", "Ga -0.12 2.77 -0.51", "O 2.97 0.30 -0.39", "O -2.81 0.45 -0.41", "Ga 1.62 -0.82 -0.44", "O 1.10 2.53 -1.98", "O -1.53 2.38 -1.90", "Ga -1.81 0.40 -1.96", "O -0.26 4.55 -0.35", "O 1.05 -1.46 -2.08"]}}, "orbital_levels_from_the_vacuum_eV": {"about": "A thin slab's edges differ from a thick crystal's, and may be those of either face. An empty level within 1.2 eV of the vacuum is left out.", "r²SCAN+rVV10": {"clean_slab_over_the_whole_zone": {"highest_filled": -6.41, "lowest_empty": -4.49}, "free_adsorbate": {"highest_filled": -7.59, "lowest_empty": -3.33}, "with_the_adsorbate_on_the_mesh": {"highest_filled": -6.64, "lowest_empty": -4.83, "shares_of_those_on_the_adsorbate": [0.0, 0.01]}}, "HSE06": {"clean_slab_over_the_whole_zone": {"highest_filled": -7.19, "lowest_empty": -4.08}, "free_adsorbate": {"highest_filled": -8.5, "lowest_empty": -2.8}, "with_the_adsorbate_on_the_mesh": {"highest_filled": -7.44, "lowest_empty": -4.47, "shares_of_those_on_the_adsorbate": [0.0, 0.01]}}}, "runs_below": "They are those on the slab with its adsorbate, and any that ran out of memory. The references' had like inputs, and are left out with their warnings. The first steps were stopped after six on purpose, which our DFT code can call a failure.", "run_times": ["search for poses with the learned potential PET-MAD-S 1.6.0 and D3 (123 atoms): 850 s on 16 vCPUs (AMD EPYC).", "r²SCAN+rVV10 first steps from several poses in our DFT code, 4 runs (123 atoms): 153 to 477 s each on 8 vCPUs (AMD EPYC).", "r²SCAN+rVV10 relaxation in our DFT code, 3 runs (123 atoms): 73 to 119 s each on 8 vCPUs (AMD EPYC).", "relaxations with a learned potential, and not DFT (123 atoms): 37 s on one shared H100.", "r²SCAN+rVV10 forces at displaced structures, for vibrations, in our DFT code (123 atoms): 1,219 s on 8 vCPUs (AMD EPYC).", "r²SCAN+rVV10 single point in our DFT code, 4 runs (123 atoms): 132 to 327 s each on 8 vCPUs (AMD EPYC).", "rev-vdW-DF2 and RPBE single points in our DFT code, 2 runs (123 atoms): 35 to 47 s each on 8 vCPUs (AMD EPYC).", "HSE06 single point in our DFT code, 2 runs (123 atoms): 15 to 19 s each on one H200.", "ωB97M-V single point in our DFT code, 2 runs (123 atoms): 20 to 24 s each on one H200."]}